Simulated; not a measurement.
{"formula": "Mg3Ir4Ge4", "space_group": "Immm", "property": "electric field gradients and quadrupole couplings", "method": {"name": "r²SCAN", "program": "dft", "known_error": "These runs use's own PAW data, which differ from the ground state's."}, "notes": ["The gradients are for atoms at rest. Vzz is the tensor's principal value of largest size. A coupling is the size of eQVzz/h, for the isotope's tabulated quadrupole moment Q (Stone, IAEA, INDC(NDS)-0833, 2021). A site's number counts its element's sites in the structure's order.", "Spin–orbit coupling is left out, which can move the gradients at and beside Ir. In our tests it moved some heavy elements' by next to nothing, and Bi's in Bi₂Se₃ by over half."], "caution": "Some of these results are doubtful; see the notes after them.", "structure": {"cell": {"a": 3.01, "b": 8.061, "c": 14.484}, "sites": [["Mg", "2a", 0, 0, 0], ["Mg", "4j", 0.5, 0, 0.4009], ["Ir", "4h", 0, 0.2244, 0.5], ["Ir", "4i", 0, 0, 0.2379], ["Ge", "8l", 0, 0.2871, 0.3351]], "relaxed_in": "r²SCAN", "starting_structure": "a calculated one from the Alexandria database"}, "values": {"sites": {"Mg1": {"Vzz_1e21_V_per_m2": 4.07, "asymmetry": 0.55, "isotope": "25Mg", "quadrupole_coupling_size_MHz": 19.6, "highest_NQR_line_MHz": 5.58}, "Mg2": {"Vzz_1e21_V_per_m2": -0.72, "asymmetry": 0.18, "isotope": "25Mg", "quadrupole_coupling_size_MHz": 3.44, "highest_NQR_line_MHz": 1.03}, "Ir1": {"Vzz_1e21_V_per_m2": 17.2, "asymmetry": 0.25, "Vzz_axis": "along b", "isotope": "191Ir", "quadrupole_coupling_size_MHz": 340, "highest_NQR_line_MHz": 172}, "Ir2": {"Vzz_1e21_V_per_m2": -16.8, "asymmetry": 0.74, "Vzz_axis": "along b", "isotope": "191Ir", "quadrupole_coupling_size_MHz": 331, "highest_NQR_line_MHz": 180}, "Ge": {"Vzz_1e21_V_per_m2": -12.9, "asymmetry": 0.46, "isotope": "73Ge", "quadrupole_coupling_size_MHz": 61.3, "highest_NQR_line_MHz": 10.0}}}, "ground_state": {"method": "r²SCAN", "program": "dft", "energy_above_hull_meV_per_atom": 100, "magnetic_order": "none"}, "notes_on_the_results": {"notes": ["By Löwdin's projections in the DFT code, Ir1's d orbitals hold 8.47 electrons, and dxy + dx²−y² − (dxz + dyz)/2 − dz² is −0.25, with z along the axis of Vzz; Ir2's d orbitals hold 8.18 electrons, and dxy + dx²−y² − (dxz + dyz)/2 − dz² is +0.21, with z along the axis of Vzz. These counts move charge from anions to cations, so they compare only between sites with like neighbours, and to about 0.03 electron. A positive imbalance makes Vzz more positive, but uneven p orbitals, which aren't counted, often outweigh it.", "The gradient at Ir1 and Ir2 is less sure than the known error says.", "At Mg1, Mg2 and Ge, a coarser mesh of k-points may change the gradient by up to a quarter, or by 0.04 × 10²¹ V/m² where it is small."]}, "run_times": {"this_property": ["r²SCAN single point with electric field gradients (11 atoms, 1,080 k-points): 59 s on 4 vCPUs (Intel Xeon).", "r²SCAN single point with electric field gradients on a coarser k-mesh as a check (11 atoms, 480 k-points): 65 s on 4 vCPUs (Intel Xeon).", "r²SCAN single point (11 atoms, 480 k-points): 56 s on 4 vCPUs (Intel Xeon).", "Together these used 12 vCPU-minutes."]}}